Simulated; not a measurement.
{"formula": "AgCuHgSnTe4", "space_group": "I-4", "property": "phonon spectrum", "method": {"name": "harmonic phonons by finite displacements in r²SCAN+rVV10", "program": "The DFT code for the forces and phonopy 4.13 for the interpolation, with our own scripts for the force constants and sums", "known_error": "In our tests on crystals that r²SCAN makes metals without moments, the entropy at 298 K was typically 2% from the measured one and at worst 13% too low (13 crystals), the highest optical frequency at Γ, without any longitudinal shift, typically 4% and at worst 14% (14), and the zone's boundary wasn't tested."}, "notes": ["The force constants are from frozen waves at 4 distinct wavevectors, on a superlattice that is at least 12 Å across.", "The electrons are smeared by 0.15 eV, which weakens any anomaly that comes from the Fermi surface.", "The sums over the modes are given whether or not the crystal survives to each temperature, and leave out anharmonicity, thermal expansion and the electrons' part.", "The k-points can move a metal's low modes far: in our tests a denser mesh raised one by half in one metal, and made a large imaginary one real in another.", "An instability that the Fermi surface causes between the calculated wavevectors could be missed, as could a weak one to a uniform strain.", "The Debye temperature is that of a Debye spectrum with the same mean frequency, and can lie far from the usual one, which rests on the sound waves.", "The dispersion's lines are in the reciprocal axes of the conventional cell, and run from Γ up to the wave that doubles the primitive cell. A point with * is interpolated, which is least sure for the lowest branches, and can make a real mode imaginary.", "Wavevectors q are in the reciprocal axes of the conventional cell.", "The values leave out spin–orbit coupling.", "The remaining notes are on the crystal's structure and ground state.", "r²SCAN+rVV10 puts Cu's and Ag's filled d levels too high, so such a compound's gap is typically 0.6 to 1.1 eV too narrow, and can close."], "caution": "Some of these results are doubtful; see the notes after them.", "structure": {"cell": {"a": 6.367, "c": 12.411}, "sites": [["Ag", "2a", 0, 0, 0], ["Cu", "2b", 0, 0, 0.5], ["Hg", "2c", 0, 0.5, 0.25], ["Sn", "2d", 0, 0.5, 0.75], ["Te", "8g", 0.2331, 0.2397, 0.6133]], "relaxed_in": "r²SCAN+rVV10", "starting_structure": "a calculated one from the Open Quantum Materials Database"}, "values": {"has_imaginary_modes": false, "highest_frequency_cm-1": 189, "optical_frequencies_at_gamma_cm-1": [25, 25, 42, 43, 56, 56, 104, 104, 116, 121, 127, 130, 134, 134, 137, 166, 166, 167, 174, 174, 186], "frequencies_at_zone_boundary_cm-1": {"q = (0, 0, 1)": [24, 24, 30, 32, 32, 33, 48, 48, 72, 85, 107, 107, 128, 128, 133, 133, 134, 140, 166, 169, 169, 176, 176, 189], "q = (1/2, 1/2, 0)": [24, 25, 27, 27, 31, 36, 47, 53, 82, 98, 99, 109, 119, 123, 131, 134, 140, 142, 165, 169, 170, 172, 176, 188], "q = (1/2, 0, 1/2)": [27, 30, 33, 36, 44, 47, 52, 56, 79, 83, 102, 104, 118, 126, 127, 129, 137, 145, 164, 170, 171, 178, 179, 181]}, "dispersion_cm-1": {"(ζ, 0, 0)": {"ζ = 0": [0, 0, 0, 25, 25, 42, 43, 56, 56, 103, 103, 116, 121, 127, 130, 134, 134, 137, 166, 166, 167, 174, 174, 186], "ζ = 1/4*": [18, 23, 29, 31, 40, 42, 44, 56, 56, 99, 102, 113, 121, 125, 129, 131, 137, 140, 165, 168, 170, 176, 176, 183], "ζ = 1/2*": [26, 31, 33, 35, 45, 46, 52, 56, 75, 90, 97, 107, 118, 125, 128, 129, 138, 145, 165, 170, 171, 178, 179, 181], "ζ = 3/4*": [27, 29, 31, 34, 38, 40, 49, 52, 76, 88, 100, 107, 122, 127, 129, 131, 136, 144, 165, 170, 170, 177, 179, 185], "ζ = 1": [24, 24, 30, 32, 32, 33, 48, 48, 72, 85, 107, 107, 128, 128, 133, 133, 134, 140, 166, 169, 169, 176, 176, 189]}, "(ζ, ζ, 0)": {"ζ = 0": [0, 0, 0, 25, 25, 42, 43, 56, 56, 103, 103, 116, 121, 127, 130, 134, 134, 137, 166, 166, 167, 174, 174, 186], "ζ = 1/8*": [13, 15, 26, 28, 32, 41, 43, 55, 56, 100, 103, 114, 122, 125, 129, 133, 136, 138, 165, 167, 169, 174, 175, 184], "ζ = 1/4*": [23, 25, 28, 30, 40, 43, 51, 55, 59, 95, 103, 111, 122, 125, 128, 133, 138, 140, 165, 168, 170, 175, 177, 183], "ζ = 3/8*": [26, 27, 28, 29, 35, 40, 47, 53, 75, 94, 104, 108, 121, 123, 130, 134, 139, 142, 165, 169, 170, 175, 176, 186], "ζ = 1/2": [24, 25, 27, 27, 31, 36, 47, 53, 82, 98, 99, 109, 119, 123, 131, 134, 140, 142, 165, 169, 170, 172, 176, 188]}, "(0, 0, ζ)": {"ζ = 0": [0, 0, 0, 25, 25, 42, 43, 56, 56, 103, 103, 116, 121, 127, 130, 134, 134, 137, 166, 166, 167, 174, 174, 186], "ζ = 1/4*": [10, 10, 20, 26, 26, 41, 42, 55, 55, 104, 104, 113, 122, 127, 130, 134, 134, 139, 166, 166, 167, 174, 174, 186], "ζ = 1/2*": [18, 18, 28, 28, 34, 38, 45, 52, 52, 105, 105, 105, 124, 127, 132, 134, 134, 140, 167, 167, 167, 175, 175, 187], "ζ = 3/4*": [22, 22, 31, 31, 32, 34, 49, 49, 61, 94, 107, 107, 127, 128, 133, 133, 134, 140, 167, 168, 168, 176, 176, 188], "ζ = 1": [24, 24, 30, 32, 32, 33, 48, 48, 72, 85, 107, 107, 128, 128, 133, 133, 134, 140, 166, 169, 169, 176, 176, 189]}}, "density_of_states": {"bin_width_cm-1": 10, "percent_of_modes": [0, 1, 10, 10, 7, 6, 1, 1, 2, 4, 7, 2, 11, 9, 4, 0, 10, 10, 4]}, "mean_frequency_cm-1": 104, "mean_frequency_by_element_cm-1": {"Ag": 82, "Cu": 128, "Hg": 57, "Sn": 126, "Te": 110}, "debye_temperature_of_the_mean_frequency_K": 200, "widest_gap_cm-1": 18, "branch_groups": [{"branches": 18, "range_cm-1": [0, 146], "kinetic_energy_percent": {"Te": 52, "Hg": 17, "Ag": 16}}, {"branches": 6, "range_cm-1": [164, 189], "kinetic_energy_percent": {"Te": 43, "Cu": 28, "Sn": 28}}], "zero_point_energy_meV_per_atom": 19.3, "vibrational_free_energy_meV_per_atom": {"50 K": 17, "100 K": 8, "200 K": -24, "298 K": -67, "600 K": -245, "1000 K": -541}, "vibrational_entropy_J_per_K_mol_atoms": {"50 K": 10.7, "100 K": 22.4, "200 K": 37.8, "298 K": 47.3, "600 K": 64.5, "1000 K": 77.2}, "isochoric_heat_capacity_J_per_K_mol_atoms": {"50 K": 13.1, "100 K": 20.2, "200 K": 23.5, "298 K": 24.3, "600 K": 24.8, "1000 K": 24.9}, "isochoric_specific_heat_at_298_K_J_per_g_K": 0.194, "mean_on_site_force_constant_N_per_m": {"Ag": 55, "Cu": 71, "Hg": 57, "Sn": 137, "Te": 110}, "rms_displacement_along_one_axis_at_298_K_Å": {"Ag": 0.177, "Cu": 0.151, "Hg": 0.173, "Sn": 0.121, "Te": 0.131}, "rms_displacement_along_one_axis_at_0_K_Å": {"Ag": 0.053, "Cu": 0.054, "Hg": 0.047, "Sn": 0.041, "Te": 0.042}, "rms_displacement_by_axis_at_298_K_Å": {"Ag": {"c": 0.195, "perpendicular to c": 0.167}, "Cu": {"c": 0.153, "perpendicular to c": 0.15}, "Hg": {"c": 0.172, "perpendicular to c": 0.173}, "Sn": {"c": 0.122, "perpendicular to c": 0.121}, "Te": {"c": 0.131, "perpendicular to c": 0.13}}}, "ground_state": {"method": "r²SCAN+rVV10", "program": "dft", "energy_above_hull_meV_per_atom": 10, "magnetic_order": "none"}, "notes_on_the_results": {"notes": ["The zone's boundary is listed only where a wave doubles the cell. The softest mode there has 55% of its kinetic energy on Hg, 30% on Te and 11% on Ag, and moves the atoms mostly perpendicular to c. Hg moves furthest.", "It's calculated as a metal, without LO–TO splitting, so if the real crystal has a gap, the top of each band of modes may be too low."]}, "run_times": {"this_property": ["r²SCAN+rVV10 single point, 59 runs: from 19 s (8 atoms, 8×8×8 k-mesh) to 2.8 min (16 atoms, 256 k-points) on 16 vCPUs, summing to 77 min.", "phonopy, phonon spectrum and thermal properties from given force constants (8 atoms): 2 s on 4 vCPUs (AMD EPYC).", "phonopy, phonon density of states from given force constants (8 atoms): 2 s on 4 vCPUs (AMD EPYC).", "phonopy, phonon dispersion from given force constants (8 atoms): 2 s on 4 vCPUs (AMD EPYC).", "Together these used 21 vCPU-hours."]}}